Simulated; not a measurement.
{"guest": "O", "face": "Pd(111)", "about": "O in place of Pd, from the face inwards. That bears on whether it gathers at the face of a growing film of Pd, or is buried in it.", "method": "Plane-wave PAW DFT in VASP 6.6.1, with its usual datasets at 450 eV. rev-vdW-DF2 made the structures, from the proposals of the learned potential PET-MAD. RPBE, BEEF-vdW and r²SCAN+rVV10 are single points on those, with all lengths scaled to each one's own lattice. The face is an ideal one, in a small cell with no other defect, and energies are electronic unless they say otherwise. The slab is Pd54, 11.3 Å thick with its lowest 18 atoms held, in a cell of 0.60 nm² by 24.8 Å. Its k-mesh is 3×3 for structures and 4×4 shifted for energies, which are extrapolated from a Gaussian smearing of 0.2 eV, and have a dipole correction. The slab's runs have no spin, and each state was tested for a magnet from one start in rev-vdW-DF2. Against rev-vdW-DF2's, lengths are +1.8% in RPBE, +1.8% in BEEF-vdW, -0.3% in r²SCAN+rVV10. The guest is counted from H2O less H2, in the gas, and the atom that it replaces from solid Pd.", "search": "One Pd atom was replaced in each of 3 of its planes. At each site, PET-MAD relaxed 32 starts up to 1.5 Å off the site, and DFT the lowest one or two that stayed within 2.4 Å of it and left the other atoms on theirs. Any structure in which whole planes of the film had slid was set aside, even if lower, since these values are for the unfaulted film. The guest may be lower between the atoms, on top of the face, or where a neighbour has filled the site, none of which is sought here, and nor is any barrier.", "known_errors": ["Our check against measurements, mostly quoted ones, had only lone atoms in pure metals, with no halogen and only two on a lattice site. It added the interstitials' zero-point energies. For the deepest H's energy against the enthalpy of solution in the bulk, in 14 cases (H), rev-vdW-DF2 was off by a mean 0.11 eV (24% of their mean size), and by 21% in the changes between them, which met our mark. The first figure is 42% in RPBE, 52% in BEEF-vdW and 23% in r²SCAN+rVV10. For the face's state against the deepest, beside the enthalpy of segregation, in 15 cases (C, S, Si and H), rev-vdW-DF2 was off by a mean 0.29 eV (23% of their mean size), and by 56% in the changes between them, which missed our mark. The first figure is 25% in RPBE, 25% in BEEF-vdW and 30% in r²SCAN+rVV10. Those on a lattice site were off by 0.70 eV (50%) and 0.75 eV (79%), against measurements that we had marked beforehand as weak.", "In random samples, the differences between a case's states and tops moved by a mean 0.01 eV (1% of their mean size) and at most 0.10 eV, in 174 cases, with two more k-points each way in rev-vdW-DF2. Lone atoms' formation energies then moved by a mean 0.01 eV (1% of their mean size) and at most 0.14 eV, in 171 cases. The Bader charges' grid wasn't tested.", "Our DFT code, a second code with its own datasets, differed on the energies between states and tops by a mean 0.02 eV (1% of their mean size) and at most 0.14 eV, in 122 cases, and in r²SCAN+rVV10 by a mean 0.02 eV (1% of their mean size) and at most 0.15 eV, in 122 cases. It didn't repeat the formation energies.", "On lattice sites, a larger slab moved those differences in rev-vdW-DF2 by a mean 0.11 eV (13% of their mean size) and at most 0.53 eV, in 18 cases, and the formation energies by a mean 0.09 eV (5% of their mean size) and at most 0.59 eV, in 20 cases.", "Between the atoms, a larger slab moved those differences in rev-vdW-DF2 by a mean 0.08 eV (4% of their mean size) and at most 0.37 eV, in 9 cases, and the formation energies by a mean 0.05 eV (4% of their mean size) and at most 0.20 eV, in 9 cases.", "With three times the starts, on the same potential, 1 of 119 states and 1 of 15 tops were new or over 0.05 eV lower."], "sites": [{"site_under_the_outermost_atoms_Å": 0.0, "the_guest_lies": "beside or over the vacancy, rather than in it", "formation_energy_eV": {"rev-vdW-DF2": 2.21, "RPBE": 2.35, "BEEF-vdW": 2.22, "r²SCAN+rVV10": 2.28, "range": "0.14 eV, 6% of their mean size", "signs": "agree"}, "energy_over_that_at_4.5_Å_eV": {"rev-vdW-DF2": -1.14, "RPBE": -1.16, "BEEF-vdW": -1.09, "r²SCAN+rVV10": -1.04, "range": "0.12 eV, 11% of their mean size", "signs": "agree"}, "in_rev-vdW-DF2": {"move_off_the_site_Å": 1.97, "height_over_the_clean_face's_outermost_atoms_Å": 1.07, "nearest_neighbours_Å": {"Pd": [1.9, 1.91]}, "bader_charge_e": -0.62, "largest_move_of_a_film_atom_Å": 0.07, "it_and_its_neighbours_Å": "O 0.00 0.00 1.07; Pd 1.35 0.87 0.04; Pd -0.08 -1.61 0.04"}}, {"site_under_the_outermost_atoms_Å": 2.3, "the_guest_lies": "beside or over the vacancy, rather than in it", "formation_energy_eV": {"rev-vdW-DF2": 3.17, "RPBE": 3.27, "BEEF-vdW": 3.12, "r²SCAN+rVV10": 3.13, "range": "0.15 eV, 5% of their mean size", "signs": "agree"}, "energy_over_that_at_4.5_Å_eV": {"rev-vdW-DF2": -0.18, "RPBE": -0.24, "BEEF-vdW": -0.19, "r²SCAN+rVV10": -0.2, "range": "0.06 eV, 30% of their mean size", "signs": "agree"}, "in_rev-vdW-DF2": {"move_off_the_site_Å": 1.47, "height_over_the_clean_face's_outermost_atoms_Å": -0.79, "nearest_neighbours_Å": {"Pd": [1.93, 1.93, 1.93]}, "bader_charge_e": -0.66, "largest_move_of_a_film_atom_Å": 0.16, "it_and_its_neighbours_Å": "O 0.00 0.00 -0.79; Pd 0.00 1.76 0.01; Pd 1.52 -0.88 0.01; Pd -1.52 -0.88 0.01"}}, {"site_under_the_outermost_atoms_Å": 4.5, "the_guest_lies": "beside or over the vacancy, rather than in it", "formation_energy_eV": {"rev-vdW-DF2": 3.35, "RPBE": 3.52, "BEEF-vdW": 3.31, "r²SCAN+rVV10": 3.33, "range": "0.21 eV, 6% of their mean size", "signs": "agree"}, "in_rev-vdW-DF2": {"move_off_the_site_Å": 1.11, "height_over_the_clean_face's_outermost_atoms_Å": -3.4, "nearest_neighbours_Å": {"Pd": [1.99, 1.99, 1.99]}, "bader_charge_e": -0.65, "largest_move_of_a_film_atom_Å": 0.06, "it_and_its_neighbours_Å": "O 0.00 0.00 -3.40; Pd -1.42 -0.82 -2.28; Pd 1.43 -0.82 -2.28; Pd 0.00 1.65 -2.28"}}], "doubts": ["Some of these results are doubtful; see the notes after them."], "notes_on_the_results": {"doubts": ["The state at 0.0 Å isn't the lowest that was found. A structure with the guest over 2.4 Å from the site lies 0.42 eV lower, in rev-vdW-DF2 on the structures' mesh, and such structures weren't sought for themselves."]}, "run_times": ["rev-vdW-DF2 single points on a crystal at several volumes in VASP (1 atoms): 374 s on 16 vCPUs (AMD EPYC).", "RPBE single points on a crystal at several volumes in VASP (1 atoms): 25 s on 16 vCPUs (AMD EPYC).", "BEEF-vdW single points on a crystal at several volumes in VASP (1 atoms): 225 s on 16 vCPUs (Intel Xeon).", "r²SCAN+rVV10 single points on a crystal at several volumes in VASP (1 atoms): 84 s on 16 vCPUs (AMD EPYC).", "a search with the learned potential PET-MAD, 4 runs (54 atoms): 36 to 90 s each on 16 vCPUs (AMD EPYC, Intel Xeon).", "rev-vdW-DF2 relaxation of a slab in VASP, with the learned potential PET-MAD choosing the steps, 9 runs (54 atoms): 616 to 1,053 s each on 16 vCPUs (AMD EPYC).", "rev-vdW-DF2 single point on a slab in VASP, with Bader's charges by critic2, 6 runs (54 atoms): 489 to 1,047 s each on 16 vCPUs (AMD EPYC, Intel Xeon).", "RPBE, BEEF-vdW and r²SCAN+rVV10 single points on a slab in VASP, 4 runs (54 atoms): 1,892 to 3,052 s each on 16 vCPUs (AMD EPYC, Intel Xeon).", "rev-vdW-DF2 test for spin in VASP, 4 runs (54 atoms): 1,513 to 1,850 s each on 16 vCPUs (AMD EPYC, Intel Xeon).", "rev-vdW-DF2 relaxation of a molecule, and its single points in four functionals, in VASP, 2 runs (2 to 3 atoms): 132 to 209 s each on 16 vCPUs (AMD EPYC)."]}